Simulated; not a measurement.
{"formula": "SmMgTl", "space_group": "P-62m", "property": "Seebeck coefficient against doping and temperature", "of": {"carriers": "holes"}, "method": {"name": "Boltzmann equation at a constant relaxation time, on r²SCAN's bands with spin–orbit coupling", "program": "VASP 6.6.1 and BoltzTraP2 26.3.1", "known_error": "In our tests on six undoped semimetals at 300 K, it had the wrong sign in four, and missed the measured coefficients by 9 to 177 μV/K. In later tests with our DFT code on ScAs and WSi₂, whose bands overlap by over 1 eV, it had the right signs, and missed their small coefficients by up to 7 μV/K. Our only test on a doped crystal whose bands overlap by over 0.1 eV in r²SCAN was Cu₃SbSe₄, which is really a semiconductor, and there it missed measured coefficients by up to 340 μV/K."}, "notes": ["The bands are VASP's, with its own PAW files, since our DFT code can't give spin–orbit coupling with the PAW files that we made to hold 4f in the core. So their gap without the coupling can differ from the ground state's.", "BoltzTraP2 interpolated the bands from 526 k-points that symmetry leaves distinct, and misses further points near the edges by about 2 meV.", "Each mass is that of one parabolic band with as many holes and the same conductivity or Seebeck coefficient. Those are of the holes alone, and count the undoped crystal's own among them.", "The values without an axis are for grains of all orientations side by side.", "While one sign of carrier conducts, the coefficient depends on how the relaxation time changes with energy, and not on its length. The second set of values has scattering in proportion to the density of states, which in doped crystals missed measurements by more, nearly always falling short, and sometimes had the wrong sign. Among undoped semimetals it had the measured sign in CoSi, NbP, NbAs, TaAs and ScAs, but on r²SCAN's bands not in Fe₂VAl.", "Doping only moves the Fermi level in the static crystal's bands, which is crude at 10²¹ per cm³. Phonon drag and polarons are left out, and whether the crystal can be so doped or so heated isn't calculated.", "The remaining notes are on the crystal's structure and ground state.", "Sm is calculated as trivalent, with its 4f electrons held in the core, so their moment and levels are left out. Its PAW file is pslibrary's, regenerated with an added f projector that was set by agreement with VASP.", "The ground state's values with spin–orbit coupling are our DFT code's without it, plus the changes that VASP finds in r²SCAN, since our DFT code can't add it with our PAW files that hold 4f electrons in the core."], "caution": "Some of these results are doubtful; see the notes after them.", "values": {"net_doping_per_cm3": [1e+18, 1e+19, 1e+20, 1e+21], "seebeck_coefficient_microvolt_per_K": {"300 K": [-40, -40, -28, 28], "600 K": [-35, -34, -16, 54], "900 K": [-22, -20, -9, 61]}, "seebeck_coefficient_with_scattering_by_density_of_states_microvolt_per_K": {"300 K": [1, 0, -10, -10], "600 K": [7, 6, 3, -5], "900 K": [12, 12, 10, -2]}, "seebeck_coefficient_by_axis_microvolt_per_K": {"a": {"300 K": [-19, -19, -11, 18], "600 K": [-33, -32, -15, 39], "900 K": [-43, -41, -29, 47]}, "c": {"300 K": [-54, -54, -41, 34], "600 K": [-36, -35, -17, 62], "900 K": [-7, -6, 5, 69]}}, "conductivity_over_relaxation_time_1e18_per_ohm_m_s": {"300 K": [20, 20, 17, 40], "600 K": [23, 23, 22, 38], "900 K": [28, 28, 28, 37]}, "conductivity_over_relaxation_time_by_axis_1e18_per_ohm_m_s": {"a": {"300 K": [12, 12, 11, 22], "600 K": [14, 14, 13, 20], "900 K": [17, 17, 17, 20]}, "c": {"300 K": [37, 36, 29, 76], "600 K": [41, 41, 39, 73], "900 K": [50, 50, 50, 72]}}, "undoped_seebeck_coefficient_microvolt_per_K": {"300 K": -40, "600 K": -35, "900 K": -22}, "undoped_seebeck_coefficient_with_scattering_by_density_of_states_microvolt_per_K": {"300 K": 1, "600 K": 7, "900 K": 12}, "undoped_seebeck_coefficient_by_axis_microvolt_per_K": {"a": {"300 K": -19, "600 K": -34, "900 K": -43}, "c": {"300 K": -54, "600 K": -37, "900 K": -7}}, "undoped_conductivity_over_relaxation_time_1e18_per_ohm_m_s": {"300 K": 20, "600 K": 23, "900 K": 28}, "undoped_conductivity_over_relaxation_time_by_axis_1e18_per_ohm_m_s": {"a": {"300 K": 12, "600 K": 14, "900 K": 17}, "c": {"300 K": 37, "600 K": 41, "900 K": 50}}, "undoped_carriers_of_each_sign_per_cm3": {"300 K": 1.2e+20, "600 K": 1.9e+20, "900 K": 3.2e+20}, "fermi_level_below_the_valence_band_top_eV": {"300 K": [0.34, 0.34, 0.37, 0.57], "600 K": [0.35, 0.36, 0.38, 0.56], "900 K": [0.37, 0.38, 0.39, 0.54]}, "conductivity_mass_in_electron_masses": {"300 K": [0.46, 0.46, 0.5, 0.71], "600 K": [0.51, 0.51, 0.53, 0.76], "900 K": [0.62, 0.62, 0.64, 0.84]}, "seebeck_mass_in_electron_masses": {"300 K": [0.35, 0.37, 0.56, 0.95], "600 K": [0.64, 0.65, 0.73, 1.0], "900 K": [0.81, 0.81, 0.85, 1.1]}, "highest_power_factor_over_relaxation_time_1e10_W_per_m_K2_s": {"300 K": 5.2, "600 K": 11, "900 K": 14}, "doping_at_that_power_factor_per_cm3": {"300 K": 5e+20, "600 K": 1e+21, "900 K": 1e+21}, "seebeck_coefficient_at_that_power_factor_microvolt_per_K": {"300 K": 46, "600 K": 54, "900 K": 61}, "overlap_of_these_bands_eV": 0.42}, "structure": {"cell": {"a": 7.632, "c": 4.693}, "sites": [["Sm", "3f", 0.4273, 0, 0], ["Mg", "3g", 0.7573, 0, 0.5], ["Tl", "1a", 0, 0, 0], ["Tl", "2d", "1/3", "2/3", 0.5]], "relaxed_in": "r²SCAN", "starting_structure": "a measured one from the Crystallography Open Database"}, "ground_state": {"method": "r²SCAN", "program": "our DFT code", "energy_above_hull_meV_per_atom": 0, "magnetic_order_without_4f_moments": "none"}, "notes_on_the_results": {"notes": ["The undoped crystal's own electrons and holes change the coefficient by 10 μV/K or more up to 10²⁰ per cm³ at 300 K, up to 10²⁰ at 600 K and up to 10²¹ at 900 K, and the second set's often at heavier doping and lower temperature too. Those values, of which some even have their sign reversed, hang on the overlap, and on giving electrons and holes the same relaxation time. r²SCAN can close a real gap. In our DFT code and without spin–orbit coupling, HSE06 gives these bands no gap.", "The bands have an overlap of 0.42 eV, against an overlap of 0.40 eV without spin–orbit coupling. A narrow gap or an overlap can change much with the method, and these results with it. The 4f electrons of Sm are held in the core. That leaves out their moments, which would scatter the carriers, and their levels, which may lie in the gap and trap them.", "Within 0.3 eV of their top, the valence bands have maxima at Γ (one valley).", "If the real crystal has a gap, even HSE06 may leave it too narrow or closed, since the structure was relaxed without one, which can move the bonds that set it.", "The undoped values hang on the overlap, and the coefficient above all on the assumption that electrons and holes have the same relaxation time. At 300, 600 and 900 K the two sets disagree even in its sign, so the bands alone don't settle it.", "The highest power factor is sought among the dopings of 10¹⁷ to 10²¹ per cm³ that give the coefficient the carriers' own sign, and leave the Fermi level within 0.5 eV of the overlap. At 900 K it is still rising at one of those limits. At 300, 600 and 900 K its coefficient is under 100 μV/K in size, so the carriers' own conduction of heat would leave a poor thermoelectric.", "The remaining notes are on the crystal's structure and ground state.", "Learned potentials relaxed some other structures of this formula and put them higher, and DFT didn't calculate them, so one may still be lower."]}, "run_times": {"this_property": ["VASP, r²SCAN single point, 2 runs (9 atoms): 55 s (36 k-points, light settings) and 2.7 min (243 k-points) on 4 vCPUs (AMD EPYC).", "VASP, r²SCAN single point with band energies (9 atoms, 225 k-points, bands at 266 k-points): 7.8 min on 16 vCPUs (Intel Xeon).", "VASP, r²SCAN+SOC single point with band energies, 4 runs (9 atoms, 324 k-points): from 24 min (bands at 25 k-points) to 86 min (bands at 245 k-points) on 16 vCPUs (Intel Xeon), summing to 3.4 h.", "BoltzTraP2, band interpolation and Boltzmann transport (9 atoms, 24 bands, 526 irreducible k-points): 22 s on 4 vCPUs (AMD EPYC).", "BoltzTraP2, band interpolation and search for valleys (9 atoms, 24 bands, 526 irreducible k-points): 20 s on 4 vCPUs (AMD EPYC).", "Together these used 58 vCPU-hours."]}}